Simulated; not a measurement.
{"formula": "ScMg3Cu4", "space_group": "P4/mmm", "property": "relaxed structure and formation energy", "method": {"name": "r²SCAN", "program": "dft", "known_error": "On alloys and other crystals with few anions or none in our tests, it missed measured formation enthalpies by 0.05 eV per atom and volumes by 1.5% on average. Its competing phases and elements may have used any of our builds. Put on one zero, their energies agreed within 0.13 meV per atom in nine of ten, but about one magnetic run in fifty ended in another state."}, "notes": ["A learned potential took the relaxation's first steps, and DFT finished it. No distortion of lower symmetry was looked for, except any that an order of spins or orbitals brings, so the crystal may be unstable against one.", "The hull is built from a list of measured and predicted phases of these elements, in the same method. Most of those were relaxed by a learned potential and then loosely by DFT, which in a few left the potential's cell as it was.", "In our tests the cohesive energies of 22 transition metals missed by 0.4 eV per atom on average, and a compound carries its elements' errors in proportion.", "The states at the Fermi level are averaged over about 0.1 eV.", "A label such as Mg1 counts that element's sites, in the structure's order.", "The formation energy is relative to hcp Sc (ferromagnetic in r²SCAN, unlike the real metal; the moments lower that metal by about 40 meV per Sc atom), hcp Mg and fcc Cu.", "Our list of phases has no other structure of this formula, so none was compared."], "structure": {"cell": {"a": 4.447, "c": 6.355}, "sites": [["Sc", "1a", 0, 0, 0], ["Mg", "1b", 0, 0, 0.5], ["Mg", "1c", 0.5, 0.5, 0], ["Mg", "1d", 0.5, 0.5, 0.5], ["Cu", "4i", 0, 0.5, 0.2513]], "relaxed_in": "r²SCAN", "before_relaxation": {"source": "a calculated one from the Alexandria database", "space_group": "P4/mmm", "cell": {"a": 4.482, "c": 6.42}, "sites": [["Sc", "1a", 0, 0, 0], ["Mg", "1b", 0, 0, 0.5], ["Mg", "1c", 0.5, 0.5, 0], ["Mg", "1d", 0.5, 0.5, 0.5], ["Cu", "4i", 0, 0.5, 0.2508]]}}, "values": {"formation_energy_eV_per_atom": -0.108, "energy_above_hull_meV_per_atom": 65, "cohesive_energy_eV_per_atom": 3.2, "band_gap_eV": 0.0, "states_at_fermi_level_per_eV_per_atom": 0.44, "unenhanced_sommerfeld_coefficient_mJ_per_K2_per_mol_of_atoms": 1.03, "density_g_per_cm3": 4.92, "volume_Å3_per_atom": 15.71, "magnetic_order": "none", "dimensions_of_bonding": 3, "is_polar": false, "nearest_neighbours_Å": {"Mg–Cu": 2.73, "Sc–Cu": 2.74}, "neighbours": {"Sc": "8 Cu at 2.74 Å and 6 Mg (4 at 3.14 and 2 at 3.18 Å)", "Mg1": "8 Cu at 2.73 Å, 4 Mg at 3.14 Å and 2 Sc at 3.18 Å", "Mg2": "8 Cu at 2.74 Å, 4 Sc at 3.14 Å and 2 Mg at 3.18 Å", "Mg3": "8 Cu at 2.73 Å and 6 Mg (4 at 3.14 and 2 at 3.18 Å)", "Cu": "6 Mg (4 at 2.73 and 2 at 2.74 Å), 2 Sc at 2.74 Å and 6 Cu (4 at 3.14, 1 at 3.16 and 1 at 3.19 Å)"}, "lowest_mixture_of_other_formulas": [{"formula": "ScMgCu4", "space_group": "F-43m", "share_of_atoms": 0.583, "formation_energy_eV_per_atom": -0.226, "structure_is_by_analogy": true}, {"formula": "Mg2Cu", "space_group": "Fddd", "share_of_atoms": 0.25, "formation_energy_eV_per_atom": -0.095, "structure_is_from": "the Materials Project"}, {"formula": "ScMg4Cu", "space_group": "Cmmm", "share_of_atoms": 0.167, "formation_energy_eV_per_atom": -0.1, "structure_is_by_analogy": true}], "energy_above_that_mixture_meV_per_atom": 65}, "notes_on_the_results": {"notes": ["No lower state came from starting with parallel or opposed spins."]}, "run_times": {"relaxation_and_ground_state": ["The learned potential PET-MAD, first guess at the structure, which DFT may not use (8 atoms): 10 s on 4 vCPUs (AMD EPYC).", "r²SCAN single point, 9 runs: from 7 s (8 atoms, 256 k-points, light settings) to 20 s (16 atoms, 128 k-points, spin-polarised, light settings) on 4 vCPUs (AMD EPYC), summing to 1.9 min.", "r²SCAN single point (16 atoms, 128 k-points, spin-polarised, light settings): 11 s on 16 vCPUs (AMD EPYC).", "r²SCAN relaxation (8 atoms, 294 k-points, 4 steps): 13 s on 4 vCPUs (AMD EPYC).", "r²SCAN single point with band energies (8 atoms, 384 k-points, bands at 186 k-points): 13 s on 4 vCPUs (AMD EPYC).", "Together these used 13 vCPU-minutes."]}}